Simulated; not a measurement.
{"formula": "AgBiCr2O8", "space_group": "I-4", "property": "point defect", "of": {"defect": "interstitial Bi"}, "method": {"name": "r²SCAN supercell at one k-point, searched from several starting structures in PBEsol, corrected for its size, and set against HSE06's band edges", "program": "VASP 6.6.1, with our DFT code for the band edges and the permittivity, and pydefect 0.10.1 for the correction"}, "notes": ["Charges from +5 to +1 were calculated, in a supercell of 60 atoms whose images lie 9.9 Å apart. There, at one mean-value k-point, away from Γ, VASP relaxed 22 defect structures with PBEsol, and then, with r²SCAN, the best at each charge that the defect held. A relaxation stops, often at its first step in the second functional, once it is predicted to gain under 4 meV more in the first or 8 meV in the second, and that gain is counted. One that runs out of steps may have up to 50 meV left. The size correction (after Kumagai and Oba) uses a static permittivity taken as 139 to over 200 by axis. In our DFT code's perturbation theory with r²SCAN a polar vibration is imaginary, at 24i cm⁻¹, so the crystal has no static permittivity of its own, and that vibration is taken as real and very soft.", "The band edges are HSE06's, by our DFT code, 2.5 eV apart. Aligned by the mean electrostatic potential, HSE06's valence-band top lies 0.71 eV below r²SCAN's, and its conduction-band bottom 0.32 eV above r²SCAN's, whose gap is 1.52 eV with the supercell's settings. These values leave out spin–orbit coupling, which narrows the ground state's gap by 0.21 eV. Unless it is said below, a deep level stays put while those edges move, so its depth changes by that edge's shift.", "The remaining notes are on the crystal's structure and ground state.", "The gap in r²SCAN is typically 20 to 30% too narrow, by our tests.", "With spin–orbit coupling a gap in r²SCAN is usually too narrow, so it needn't be nearer the real one than the gap without."], "caution": "Some of these results are doubtful; see the notes after them.", "values": {"stable_charges": null, "transition_levels": null, "formation_energy_with_fermi_level_at_valence_band_top_eV": null, "formation_energy_with_fermi_level_in_mid_gap_eV": null}, "structure": {"cell": {"a": 5.069, "c": 11.626}, "sites": [["Ag", "2a", 0, 0, 0], ["Bi", "2c", 0, 0.5, 0.25], ["Cr", "2b", 0, 0, 0.5], ["Cr", "2d", 0, 0.5, 0.75], ["O", "8g", 0.1232, 0.2398, 0.4201], ["O", "8g", 0.1295, 0.7435, 0.8259]], "relaxed_in": "r²SCAN", "starting_structure": "a measured one from the Crystallography Open Database"}, "ground_state": {"method": "r²SCAN", "program": "our DFT code", "energy_above_hull_meV_per_atom": 0, "magnetic_order": "none"}, "notes_on_the_results": {"notes": ["By its imaginary polar vibration the perfect crystal would distort at 0 K, and these numbers are for the undistorted form.", "The defect's levels aren't settled, since at a charge of +4, +2 and +1 the whole cell rearranged. Started from the same rearrangement, the perfect supercell gains nothing that matters in PBEsol, so the rearrangement is the defect's own, and reaches too far for this cell.", "The study goes on without counting those runs of the defect, so none of the numbers below is settled. That leaves no calculated state at a charge of +2 and +1, though one there may be stable. It may lie far lower, so any formation energy below may be far too high, and any charge beyond those that were calculated is a guess. As the Fermi level rises through the gap, the defect's charge goes from +5 to +3, then +2, then +1, then 0. (+5/+3) lies 0.26 eV above the valence-band top and 2.28 eV below the conduction-band bottom. It takes more than one electron at once (negative U), and there the charge +4 lies 2.03 eV higher. (+3/+2) isn't settled: at a charge of +2, a state that holds its electron may be missing. (+2/+1) isn't settled: at a charge of +2, a state that holds its electron may be missing. (+1/0) isn't settled: at a charge of +1, a state that holds its electron may be missing. It isn't known whether the defect can turn negative. But one of the defect's orbitals is on the border between those that move with their band edge and those that don't, which leaves its level (+5/+3) unsettled.", "At a charge of +3, it has 8 O at 2.34 to 2.48 Å, and one Ag atom has moved 3.8 Å away from it. At a charge of +5, it has 6 O at 2.09 to 2.53 Å, and one Cr atom has moved 1.2 Å away from it.", "Formation energy, not settled: 0.18 eV with the Fermi level in mid-gap (−4.15 eV at the valence-band top and 3.98 eV or less at the conduction-band bottom), with a chemical potential, counted from the element at 0 K, of −2.68 eV for Bi, in equilibrium with solid Ag₂CrO₄ from the Materials Project, solid Bi₆Cr₂O₁₅ from the Materials Project and solid CrO₂ from the Materials Project. By these energies the crystal can't form from O₂ at 1000 K and 1 bar (−1.10 eV for O), so the growth that needs the least of that gas is taken, whether or not it is the best. Where the energy is below zero, the defect would form until it had moved the Fermi level.", "At a charge of +5, +4, +3, +2 and +1 at least one starting structure didn't settle, or rearranged the whole cell, and is left out. That near the valence-band top, and at so high a charge, (+5/+3) may not lie in the gap at all, given the error of the correction for the cell's size. At a charge of +5 the correction for the cell's size is 1.2 eV. It takes the charge as a point, and hasn't been tested here at so high a charge, so what rests on that state is less sure than usual. Not every starting structure settled in the search for a distortion that traps an electron at a charge of +5, so a lower state at a charge of +4 may have been missed.", "These further numbers aren't settled. States at a charge of +4, +2 and +1 aren't counted, since the whole cell rearranged. If they are counted, then by r²SCAN's own states, at +5, +4, +3, +2 and +1, (+4/+3) lies 1.01 eV below the conduction-band bottom, the metastable (+2/+1) lies 0.10 eV below the conduction-band bottom, (+3/+1) lies 0.03 eV below the conduction-band bottom, (+3/+2) lies 0.04 eV inside the conduction band and the uncounted state at a charge of +2 misses being stable by 0.07 eV. A carrier in a wide orbital is counted from its band edge there, and moves with it from r²SCAN to HSE06. The energy of so spread an electron depends on the cell. At its one k-point, the perfect crystal's lowest empty level lies 0.13 eV above the conduction-band bottom. The formation energy in mid-gap is then −0.08 eV, under the conditions of growth that favour the defect most.", "Only its likeliest places were calculated, so a lower one may have been missed. At a charge of +3 it has pushed one Ag so far that it may have taken that atom's site, and left that atom as the interstitial. The two may then cost less apart. Only the nearest neighbours are listed, so longer bonds may be left out."], "on_the_method": {"known_error": "This sort of defect wasn't checked systematically, but donors' levels deeper than 0.1 eV were 0.4 eV from measured ones on average, and anion vacancies' 0.6 eV; formation energies were 0.5 eV off for Schottky and Frenkel pairs, nearly all in halides, and a like calculation of neutral oxygen vacancies was 0.8 eV off."}}, "run_times": {"this_property": ["Our DFT code, r²SCAN single point (12 atoms, 75 k-points): 8 s on 4 vCPUs (Intel Xeon).", "Our DFT code, HSE06 single point with band energies (12 atoms, 75 k-points, bands at 5 k-points): 2.1 min on 16 vCPUs (Intel Xeon).", "Our DFT code, r²SCAN single point with band energies (12 atoms, 128 k-points, bands at 4 k-points): 11 s on 4 vCPUs (Intel Xeon).", "Our DFT code, r²SCAN DFPT Γ-point phonons, permittivity and Born charges with their ground state (12 atoms, 128 k-points, further k-points of its own for the field's response): 30 s on 16 vCPUs (AMD EPYC).", "Our DFT code, r²SCAN DFPT Γ-point phonons with their ground state (12 atoms, 432 k-points): 62 s on 16 vCPUs (AMD EPYC).", "pydefect, finite-size charge corrections, 31 runs: 2 to 4 s each on 4 vCPUs, summing to 88 s.", "Its runs, timed or not, include those on the perfect crystal, and any on an element, but not those behind its hull of competing phases."]}}